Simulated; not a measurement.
{"formula": "InP3", "space_group": "R-3m", "property": "electric field gradients and quadrupole couplings", "method": {"name": "r²SCAN", "program": "dft", "known_error": "In our tests on 74 crystals, 83 quadrupole couplings of various elements lay typically 10% from the measured ones, and within 25% four times in five, though small ones can be far off."}, "notes": ["The gradients are for atoms at rest. Vzz is the tensor's principal value of largest size. A coupling is the size of eQVzz/h, for the isotope's tabulated quadrupole moment Q (Stone, IAEA, INDC(NDS)-0833, 2021).", "Spin–orbit coupling is left out, which can move the gradients at and beside In. In our tests it moved some heavy elements' by next to nothing, and Bi's in Bi₂Se₃ by over half."], "caution": "Some of these results are doubtful; see the notes after them.", "structure": {"cell": {"a": 7.485, "c": 10.083}, "sites": [["In", "6c", 0, 0, 0.2286], ["P", "18h", 0.1488, 0.8512, 0.5529]], "relaxed_in": "r²SCAN", "starting_structure": "a measured one from the Crystallography Open Database"}, "values": {"sites": {"In": {"Vzz_1e21_V_per_m2": 5.9, "asymmetry": 0.0, "Vzz_axis": "along c", "isotope": "115In", "quadrupole_coupling_size_MHz": 110, "highest_NQR_line_MHz": 18.3}, "P": {"Vzz_1e21_V_per_m2": -5.07, "asymmetry": 0.94}}}, "ground_state": {"method": "r²SCAN", "program": "dft", "energy_above_hull_meV_per_atom": 44, "magnetic_order": "none"}, "notes_on_the_results": {"notes": ["By Löwdin's projections, In's p orbital along the axis of Vzz holds 0.54 electrons, and the two across it 0.57 each on average. These counts move charge from anions to cations, so they compare only between sites with like neighbours, and to about 0.03 electron. So small an imbalance says little about the gradient.", "At P, a coarser mesh of k-points may change the gradient by up to a quarter, or by 0.04 × 10²¹ V/m² where it is small.", "Where the asymmetry is near 1, Vzz's sign and axis say little."]}, "run_times": {"this_property": ["r²SCAN single point with electric field gradients, 2 runs (8 atoms): 3 s (1,372 k-points) and 8 s (2,916 k-points) on 16 vCPUs (AMD EPYC).", "r²SCAN single point (8 atoms, 9×9×9 k-mesh): 14 s on 4 vCPUs (Intel Xeon).", "Together these used 3.9 vCPU-minutes."]}}